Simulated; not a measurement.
{"reaction": "ZrH4 + HF → ZrH3F + H2", "what": "Exchange of H in zirconium tetrahydride with HF, in the gas", "about": "Each species is calculated as one uncharged molecule in vacuum, in its lowest form found, whatever its form in a real solid, liquid or vapour. Molecules are chosen to fill series, and some have never been made.", "series": ["Exchange of H in MH4 with HF, in the gas", "Exchange of X in ZrX4 with HF, in the gas", "Exchange of H in ZrH4 with a co-reactant, in the gas"], "method": {"program": "The DFT code, in Gaussian basis sets, with all electrons and scalar relativity (X2C).", "structures": "Shapes, conformers and spins were searched with the learned potential OrbMol-v2. The lowest few of each spin were then relaxed in PBE0-D3(BJ), which also gave the harmonic vibrations. That used x2c-TZVPPall on C and H, and the energies' basis on other atoms.", "energies": "Single points on those structures, each with a search for lower electronic states, in x2c-TZVPPall (quadruple zeta from K on) with added diffuse functions, and with no counterpoise correction. Open shells are unrestricted, and so is a singlet where that lowers it. Each species has the spin that is lowest in ωB97M-V, which is the main method. ωB97M(2) is a double hybrid.", "CCSD(T)": "On restricted Hartree–Fock orbitals, in x2c-TZVPPall, plus MP2's change on going to x2c-QZVPPall with added diffuse functions. Hf to Hg instead have cc-pwCVTZ-PP and cc-pwCVQZ-PP, with core potentials. The valence is correlated, with any shells just under it, and the rest is frozen. It isn't extrapolated to a complete basis.", "thermal_terms": "An ideal gas at 1 bar, of rigid rotors with PBE0-D3(BJ)'s unscaled harmonic vibrations. The entropy of modes under about 100 cm⁻¹ is damped by Grimme's formula. Only one conformer counts, so entropies and free energies of floppy molecules are rough. All the methods share these terms, and the spin–orbit shift.", "charges_and_bond_orders": "Intrinsic charges and spin populations come from the DFT code's own form of intrinsic atomic orbitals, and bond orders are Wiberg–Mayer indices in similar orbitals.", "spin_orbit_coupling": "Its shift is that of self-consistent two-component PBE0, in a triple-zeta basis with spin–orbit core potentials on heavy atoms. A light degenerate radical has its first-order lowering instead, and a free F, Cl or Br atom has its hydride's shift plus that lowering (an atom's from the DFT code's built-in PBE atom)."}, "check_against_measurements": "This reaction counts as unchecked, as the check had too few cases like it. On 30 measured exchange enthalpies (nearly all the mean, per ligand, of replacing all of a centre's halides, methyls or hydrides with HF or water), ωB97M-V is off by a mean of 5 kJ/mol (11%), and passes the marks that were set beforehand.", "check_of_the_search": "Of 139 random reactions that were searched again, with 2.5 times the effort and other random starts, 0 of 263 species and 2 of 32 saddles came out over 4 kJ/mol lower. The largest fall in a barrier was 41 kJ/mol (13%). The reaction enthalpies moved by a mean of 0.1 kJ/mol (0.04%). That leaves out 1 whose repeat hadn't ended.", "products_less_reactants": {"enthalpy_at_298_K_kJ_per_mol": {"ωB97M-V": -241.5, "PBE0-D3(BJ)": -235.8, "r²SCAN-D4": -252.3, "ωB97M(2)": -247.3, "CCSD(T)": -239.5}, "agreement": "The 5 values agree on its sign. They span 17 kJ/mol, or 7% of ωB97M-V's.", "its_parts_kJ_per_mol": {"ωB97M-V electronic energy": -236.6, "spin–orbit shift": 0.0, "PBE0-D3(BJ) zero-point energy": -5.9, "heating to 298 K": 0.9}, "PBE0-D3(BJ)_entropy_at_298_K_J_per_mol_K": -9, "ωB97M-V_Gibbs_energy_at_1_bar_kJ_per_mol": {"298 K": -239, "500 K": -237, "700 K": -236}, "D3(BJ)_dispersion's_part_of_PBE0's_value_kJ_per_mol": -0.2}, "barrier": {"path": "One step, in the reactant's spin, in which one molecule of the co-reactant binds to the centre, and passes a hydrogen to the leaving ligand's donor atom. No other mechanism was searched, and one may be faster. Any complex of the two reactants isn't calculated here. Where a Lewis acid meets a base such as NH3 or H2O, the barrier from their complex can be higher by 100 kJ/mol or more.", "no_result": "The search ended on a saddle point, at -32 kJ/mol from the separate reactants in ωB97M-V's enthalpy, but there the moving hydrogen is 2.9 Å from the H that it leaves or joins, with almost no bond to it. So that is the top of a whole molecule's turning or parting, and isn't taken as this step's barrier. The transfer itself may have no saddle, or one that was missed."}, "species": [{"species": "ZrH4", "name": "zirconium tetrahydride", "formula": "H4Zr", "spin": "singlet", "starts_relaxed": {"by the learned potential": 16, "by DFT, until clearly higher": 3}, "in_PBE0-D3(BJ)": {"bonds_to_the_centre": [{"ligand": "H", "count": 4, "distances_Å": {"Zr–H": 1.843}, "bond_order": 0.91, "relaxed_force_constant_N_per_m": 167, "ligand's_intrinsic_charge_e": -0.32}], "angles_degrees": {"H–Zr–H": [109, 110]}, "centre's_charge_e": {"intrinsic": 1.27, "Bader": 2.18}, "dipole_moment_D": 0.0, "highest_filled_level_eV": -8.51, "orbital_gap_eV": 6.09, "zero_point_energy_kJ_per_mol": 57.4, "entropy_at_298_K_J_per_mol_K": 232, "strongest_harmonic_infrared_bands_[cm⁻¹,km/mol]": [[531, 657], [1674, 1699]], "atoms_Å": "Zr 0.000 0.000 0.000; H 1.346 -1.007 -0.757; H 0.553 1.752 0.150; H -0.395 -0.665 1.673; H -1.502 -0.082 -1.065"}}, {"species": "HF", "name": "hydrogen fluoride", "formula": "HF", "smiles": "F", "spin": "singlet"}, {"species": "ZrH3F", "name": "fluorotrihydridozirconium", "formula": "H3FZr", "spin": "singlet", "starts_relaxed": {"by the learned potential": 16, "by DFT, until clearly higher": 3}, "in_PBE0-D3(BJ)": {"bonds_to_the_centre": [{"ligand": "H", "count": 3, "distances_Å": {"Zr–H": 1.847}, "bond_order": 0.88, "relaxed_force_constant_N_per_m": 167, "ligand's_intrinsic_charge_e": -0.33}, {"ligand": "F", "count": 1, "distances_Å": {"Zr–F": 1.87}, "bond_order": 0.95, "relaxed_force_constant_N_per_m": 423, "ligand's_intrinsic_charge_e": -0.44}], "angles_degrees": {"F–Zr–H": [108], "H–Zr–H": [111]}, "centre's_charge_e": {"intrinsic": 1.43, "Bader": 2.33}, "dipole_moment_D": 0.61, "highest_filled_level_eV": -8.57, "orbital_gap_eV": 6.27, "zero_point_energy_kJ_per_mol": 50.0, "entropy_at_298_K_J_per_mol_K": 266, "strongest_harmonic_infrared_bands_[cm⁻¹,km/mol]": [[402, 105], [524, 138], [611, 164], [714, 301], [1679, 1065]], "atoms_Å": "Zr 0.000 0.000 0.000; H -0.221 -1.286 -1.307; H -1.618 0.782 0.430; H 0.796 -0.726 1.501; F 1.128 1.330 -0.676"}}, {"species": "H2", "name": "hydrogen", "formula": "H2", "smiles": "[H][H]", "spin": "singlet"}], "run_times": ["search over shapes, conformers and spins, with the learned potential OrbMol-v2, 4 runs (2 to 5 atoms): 10 to 16 s each on 4 vCPUs (AMD EPYC).", "PBE0-D3(BJ) relaxations and vibrations, in the DFT code, 4 runs (2 to 5 atoms): 3 to 119 s each on 4 vCPUs (AMD EPYC).", "single points in four functionals, with PBE0's charges and bond orders, in the DFT code, 5 runs (2 to 7 atoms): 9 to 78 s each on 4 vCPUs (AMD EPYC).", "PBE0 single points without and with spin–orbit coupling, in the DFT code, 5 runs (2 to 7 atoms): 3 to 8 s each on 4 vCPUs (AMD EPYC).", "CCSD(T) in a triple-zeta basis, and MP2 in a quadruple-zeta one, in the DFT code, 3 runs (2 to 5 atoms): 3 to 13 s each on 4 vCPUs (AMD EPYC).", "CCSD(T) in a triple-zeta basis, and MP2 in a quadruple-zeta one, in the DFT code, 2 runs (5 to 7 atoms): 12 s each on 8 vCPUs (AMD EPYC).", "search for the saddle point, with the learned potential OrbMol-v2 (7 atoms): 273 s on 4 vCPUs (AMD EPYC).", "PBE0-D3(BJ) saddle search and vibrations, in the DFT code (7 atoms): 202 s on 4 vCPUs (AMD EPYC)."]}